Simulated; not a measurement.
{"formula": "SrMn2P2", "space_group": "I4/mmm", "property": "lattice thermal conductivity", "of": {"temperature_K": 600}, "method": {"name": "the phonons' Boltzmann equation with three-phonon, four-phonon and isotope scattering but none by spins, and wave-like tunnelling between branches, on forces from r²SCAN", "program": "The DFT code, phono3py 4.13 and FourPhonon 1.3, with our own scripts for the force constants", "known_error": "In our test of r²SCAN near 300 K on 44 crystals that are bonded in three dimensions, it lay typically 13% above single crystals' measured values and 50% above polycrystals', and one in ten was off by a factor of 2. None of those was a metal or a magnet, or held hydrogen."}, "notes": ["The crystal is taken as perfectly ordered, and any mixing of its elements on one kind of site, as in a solid solution, would usually lower the conductivity, and greatly if their masses differ widely.", "The conductivity is a mean over directions, for the perfect lattice as it is at 0 K, whether or not that survives to this temperature.", "The force constants were fitted to the forces in 102 randomly displaced supercells, with Born charges found by perturbation theory with PBEsol+U, on the crystal as relaxed in that, with a U of 3.9 eV on Mn.", "The forces are those of the antiferromagnetic state that was calculated, at 0 K. Heat that the spins carry is left out, and so is their scattering of phonons. That scattering would lower the lattice's part, above all where the spins are disordered. In our test at 300 K, MnF₂, MnO and MnTe, and NiO and Fe₂O₃ with a U, came out at 0.7 to 1.4 times their measured conductivities, but Cr₂O₃ at 3.4 times.", "The strongest bonds set the cubic forces' share, which says little of a loosely held atom.", "The carriers' medians are weighted by the heat that each mode carries, and that of the free path needn't be the product of the other two. These medians follow whichever modes still carry the heat, so more scattering can raise them.", "The carriers' speed along a direction is only its part that way, and the figures that name no direction are of the mean.", "Branches are counted from the lowest at each wavevector.", "The phonons' mesh has 2,890 wavevectors, and a listed mode's share of the heat is that of all its equivalent wavevectors together. The modes nearest Γ also stand for the longer waves that the mesh misses, so their shares, and those of the lowest frequencies, depend on the mesh. The four-phonon rates are sampled at random, so the lifetime and share of a mode that is scattered mostly that way can be far off.", "Tunnelling between branches is in the conductivity, and is left out of the shares of the heat and of the medians.", "The heat capacity and the diffusivity too are the vibrations' alone.", "Wavevectors q are in the reciprocal axes of the conventional cell.", "The remaining notes are on the crystal's structure and ground state.", "r²SCAN can choose the wrong magnetic order, or give one to a crystal that really has none."], "caution": "The crystal's structure or ground state is in some doubt; see the notes after the results.", "values": {"conductivity_W_per_m_K": 2.4, "conductivity_by_axis_W_per_m_K": {"a": 2.9, "b": 2.9, "c": 1.4}, "isotopically_pure_conductivity_W_per_m_K": 2.4, "conductivity_in_100_nm_grains_W_per_m_K": 2.0, "conductivity_by_axis_within_one_100_nm_grain_W_per_m_K": {"a": 2.4, "b": 2.4, "c": 1.1}, "frequency_below_which_heat_is_carried_in_100_nm_grains_cm-1": {"50%": 77, "90%": 172}, "percent_of_heat_by_the_lowest_three_branches_in_100_nm_grains": 60, "lattice_thermal_diffusivity_mm2_per_s": 1.2, "isochoric_heat_capacity_MJ_per_m3_K": 2.05, "heat_carriers": {"median_free_path_nm": 7.5, "median_speed_km_per_s": 2.5, "median_lifetime_ps": 3.1, "percent_of_heat_capacity_that_carries_half_the_heat": 2.2}, "heat_carriers_along_the_best_direction": {"median_speed_km_per_s": 1.9, "median_lifetime_ps": 2.6, "percent_of_heat_capacity_that_carries_half_the_heat": 1.8}, "heat_carriers_along_the_worst_direction": {"median_speed_km_per_s": 1.9, "median_lifetime_ps": 5.0, "percent_of_heat_capacity_that_carries_half_the_heat": 0.44}, "frequency_below_which_heat_is_carried_cm-1": {"50%": 68, "90%": 163}, "percent_of_heat_by_frequency_cm-1": {"0 to 20": 2, "20 to 40": 22, "40 to 60": 21, "60 to 80": 16, "80 to 100": 11, "100 to 120": 7, "120 to 140": 6, "140 to 160": 4, "160 to 180": 3, "180 to 200": 3, "over 200": 4}, "percent_of_heat_by_branch": {"1": 11, "2": 30, "3": 26, "4": 6, "5": 7, "6": 9, "7 to 15": 12}, "modes_that_carry_the_most_heat": [{"branch": 3, "at": "q = (1/17, 0, 0)", "equivalent_wavevectors": 4, "frequency_cm-1": 27, "speed_km_per_s": 5.4, "lifetime_ps": 37, "percent_of_heat": 5.2}, {"branch": 2, "at": "q = (1/17, 0, 1/5)", "equivalent_wavevectors": 8, "frequency_cm-1": 21, "speed_km_per_s": 2.9, "lifetime_ps": 32, "percent_of_heat": 2.3}, {"branch": 3, "at": "q = (2/17, 0, 0)", "equivalent_wavevectors": 4, "frequency_cm-1": 53, "speed_km_per_s": 5.0, "lifetime_ps": 21, "percent_of_heat": 1.8}, {"branch": 3, "at": "q = (0, 0, 1/5)", "equivalent_wavevectors": 2, "frequency_cm-1": 24, "speed_km_per_s": 4.4, "lifetime_ps": 34, "percent_of_heat": 1.8}, {"branch": 2, "at": "q = (1/17, 1/17, 0)", "equivalent_wavevectors": 4, "frequency_cm-1": 25, "speed_km_per_s": 3.5, "lifetime_ps": 35, "percent_of_heat": 1.8}, {"branch": 3, "at": "q = (1/17, 1/17, 0)", "equivalent_wavevectors": 4, "frequency_cm-1": 35, "speed_km_per_s": 4.9, "lifetime_ps": 15, "percent_of_heat": 1.5}, {"branch": 2, "at": "q = (1/17, 0, 0)", "equivalent_wavevectors": 4, "frequency_cm-1": 15, "speed_km_per_s": 3.0, "lifetime_ps": 33, "percent_of_heat": 1.4}, {"branch": 3, "at": "q = (2/17, 1/17, 1/5)", "equivalent_wavevectors": 16, "frequency_cm-1": 58, "speed_km_per_s": 4.5, "lifetime_ps": 5.5, "percent_of_heat": 1.4}], "heat_capacity_weighted_anharmonic_linewidth_percent_of_frequency": 2.9, "cubic_forces_at_classical_thermal_displacements_percent_of_harmonic": 28, "four_phonon_percent_of_heat_carrying_phonons_scattering": 23, "tunnelling_percent_of_conductivity": 6}, "structure": {"cell": {"a": 3.967, "c": 12.556}, "sites": [["Sr", "2a", 0, 0, 0], ["Mn", "4d", 0, 0.5, 0.25], ["P", "4e", 0, 0, 0.3605]], "relaxed_in": "r²SCAN", "starting_structure": "a calculated one from the Open Quantum Materials Database"}, "ground_state": {"method": "r²SCAN", "program": "dft", "energy_above_hull_meV_per_atom": 0, "magnetic_order": "antiferromagnetic"}, "notes_on_the_results": {"notes": ["The conductivity would be 38% higher without four-phonon scattering, and 4% lower in the relaxation-time approximation.", "Our own correction for the longest sound waves, which phono3py's mesh samples poorly, gives 7% of the conductivity.", "The grains' walls are taken to scatter every phonon. The conductivity in grains includes 0.13 W/(m K) of tunnelling, which was calculated again with the walls' scattering added to the modes' widths. The values by axis within one grain include tunnelling.", "Tunnelling isn't calculated again for the mean values without four-phonon scattering and with one isotope of each element, but is held at 0.13 W/(m K).", "By the fitted force constants, the lowest optical mode at Γ is 82 cm⁻¹, moving the atoms mostly perpendicular to c, with 66% of its kinetic energy on Sr and 24% on Mn; and the lowest mode of the waves that double the cell, at the zone-boundary point q = (0, 0, 1), is 41 cm⁻¹, moving the atoms mostly perpendicular to c, with 66% of its kinetic energy on Mn and 34% on P. A mode can be low because its atoms are heavy, so these shares needn't show which atom is held most loosely.", "A separate calculation of its harmonic spectrum, by frozen waves, found no imaginary mode at its own wavevectors.", "The remaining notes are on the crystal's structure and ground state.", "Without a U, the gap in r²SCAN of a compound with moments on an open d shell can be several times too narrow."]}, "run_times": {"this_property": ["Drawing of randomly displaced supercells: 1 s on 4 vCPUs (Intel Xeon).", "r²SCAN single point, 106 runs (spin-polarised): from 15 s (20 atoms, 36 k-points) to 84 s (30 atoms, 80 k-points) on 16 vCPUs, summing to 57 min.", "PBEsol+U single point, 3 runs (5 atoms, spin-polarised): from 10 s (100 k-points) to 12 s (400 k-points) on 4 vCPUs (AMD EPYC), summing to 34 s.", "PBEsol+U relaxation (5 atoms, 200 k-points, spin-polarised, 5 steps): 18 s on 4 vCPUs (AMD EPYC).", "PBEsol+U single point with band energies, 2 runs (5 atoms, 400 k-points, spin-polarised): 8 s (bands at 28 k-points) and 19 s (bands at 128 k-points) on 4 vCPUs (AMD EPYC).", "PBEsol+U DFPT permittivity and Born charges with their ground state (5 atoms, 243 k-points, 864-point k-mesh for the field's response in a reduced basis, 4,000-point k-mesh for the sum of the electric susceptibility, spin-polarised): 2.3 min on 16 vCPUs (AMD EPYC).", "phono3py and FourPhonon, phonon Boltzmann transport with three-phonon scattering and randomly sampled four-phonon processes, after a fit of force constants to given forces (5 atoms, 2,890 three-phonon q-points): 3.4 min on 16 vCPUs (AMD EPYC).", "Together these used 17 vCPU-hours."]}}